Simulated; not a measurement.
{"formula": "Al2SiO5", "space_group": "Pnma", "property": "point defect", "of": {"defect": "Cl on O's site", "site": ["O", "4c", 0.0017, 0.25, 0.5231]}, "method": {"name": "r²SCAN supercell at one k-point, searched from several starting structures in PBEsol, corrected for its size, and set against HSE06's band edges", "program": "VASP 6.6.1, with our DFT code for the band edges and the permittivity, and pydefect 0.10.1 for the correction"}, "notes": ["The remaining notes are on the crystal's structure and ground state.", "The gap in r²SCAN is typically 20 to 30% too narrow, by our tests."], "caution": "Some of these results are doubtful; see the notes after them.", "values": {"host_band_gap_eV": 7.07, "stable_charges": [1, -1], "transition_levels": [{"charges": "+1/-1", "above_valence_band_eV": 5.42, "below_conduction_band_eV": 1.65}], "formation_energy_with_fermi_level_at_valence_band_top_eV": {"+1": -3.05, "-1": 7.79}, "formation_energy_with_fermi_level_in_mid_gap_eV": 0.49, "growth_for_these_energies": {"favours_the_defect": "most", "chemical_potentials_from_elements_at_0_K_eV": {"Cl": -1.89, "O": -4.53}, "in_equilibrium_with": ["elemental Si", "solid AlCl₃ from the Materials Project", "solid AlOCl from the Materials Project"]}}, "structure": {"cell": {"a": 7.68, "b": 5.767, "c": 7.499}, "sites": [["Al", "4a", 0, 0, 0], ["Al", "4c", 0.1549, 0.25, 0.3575], ["Si", "4c", 0.3403, 0.25, 0.8464], ["O", "4c", 0.0017, 0.25, 0.5231], ["O", "4c", 0.0665, 0.25, 0.1431], ["O", "4c", 0.4091, 0.25, 0.6399], ["O", "8d", 0.2227, 0.0143, 0.8742]], "relaxed_in": "r²SCAN", "starting_structure": "a measured one from the Crystallography Open Database"}, "ground_state": {"method": "r²SCAN", "program": "our DFT code", "energy_above_hull_meV_per_atom": 0, "magnetic_order": "none"}, "notes_on_the_results": {"notes": ["Charges from +1 to −1 were calculated, in a supercell of 64 atoms whose images lie 9.5 Å apart. There, at one mean-value k-point, away from Γ, VASP relaxed 13 defect structures with PBEsol, and then, with r²SCAN, the best at each charge that the defect held. A relaxation stops, often at its first step in the second functional, once it is predicted to gain under 4 meV more in the first or 8 meV in the second, and that gain is counted. One that runs out of steps may have up to 50 meV left. The size correction (after Kumagai and Oba) uses a static permittivity of 6.5 to 7.5 by axis. Of three sites it is on the one that is lowest at a charge of +1, by 1.33 and 2.28 eV in PBEsol. Its other charges were started only there, and on another site its levels may differ. Of the four sites that O has, only three were calculated.", "Aligned by the mean electrostatic potential, HSE06's valence-band top lies 0.90 eV below r²SCAN's, and its conduction-band bottom 0.20 eV above r²SCAN's, whose gap is 5.97 eV with the supercell's settings. Unless it is said below, a deep level stays put while those edges move, so its depth changes by that edge's shift.", "The level (+1/−1) takes more than one electron at once (negative U), and there the charge 0 lies 0.33 eV higher with its electron self-trapped (and its self-interaction taken out).", "At a charge of +1, it has 1 Si at 1.98 Å, where O had 1 Si at 1.58 Å and 1 Al at 1.71 Å (of which 1 Al is now 3.01 Å away), and one Al atom has moved 1.5 Å away from the defect's site. At a charge of −1, it has 1 Al at 2.28 Å, where O had 1 Si at 1.58 Å and 1 Al at 1.71 Å (of which 1 Si is now 3.23 Å away), and lies 0.3 Å off the site, and one Si atom has moved 1.4 Å away from the defect's site.", "The following capture's numbers are only for information, and aren't settled, since one of its two states is never stable. At a charge of 0 the defect can capture a hole from the valence-band top, which frees 5.75 eV. The atoms then move, by 3.8 amu^½ Å in mass-weighted distance, and give 3.07 eV to phonons, so the emission peaks at 2.68 eV. Of that relaxation, 0.43 eV is the correction for the cell's size, mostly for the ions' polarisation beyond it. The motion and its forces are only those within the cell. By the forces that set off that motion, the phonons' mean energy is 63 meV, and so the Huang–Rhys factor is 49. That makes the band 1.03 eV wide at half its height in the cold, and 1.13 eV at 300 K. The two states' parabolas cross 0.59 eV up, which is the classical barrier to capture without light. Any error in HSE06's gap passes into these energies. This capture is at the level (+1/0), 5.75 eV above the valence-band top and 1.32 eV below the conduction-band bottom. That isn't among the levels above, since the state at a charge of 0 misses being stable by 0.33 eV where it comes nearest. In that state the electron traps itself. 27% of its orbital is on one Si, with 51% in all on four O nearby. The Si's 3 bonds to O, of 1.62 Å, lengthen by between 0.02 and 0.05 Å, and its bond to Cl, of 1.98 Å, lengthens by 0.24 Å. The Si moves 0.43 Å relative to those neighbours.", "With the Fermi level at the valence-band top, the formation energy is 2.70 eV at a charge of 0. By these runs that charge is never stable.", "Cl₂ and O₂ are taken as no richer than at 1000 K and 1 bar, and all else is at 0 K. With the Fermi level less than 3.05 eV above the valence-band top its energy is below zero, so it would form until it had pushed the Fermi level back. The supercell's shape and volume were held, and the strain around this Cl reaches its images, so the formation energies may be too high or too low.", "Only the nearest neighbours are listed, so longer bonds may be left out. HSE06 often makes so wide a gap too narrow, by a few tenths of an eV or, in the widest, by over 2 eV, so levels may lie further from one edge or both than is given, and one just inside the true gap may be missed. The edges' error also passes into the formation energies of charged states, and of those with a shallow or localised carrier.", "Another form of this crystal is 5 meV per atom lower, so this one may be unstable to a distortion that this supercell can't hold."], "on_the_method": {"known_error": "Twenty donors' levels were 0.15 eV from measured ones on average, but the seven deeper than 0.1 eV were 0.4 off and the worst 1.4; formation energies were 0.5 eV off for Schottky and Frenkel pairs, nearly all in halides, and a like calculation of neutral oxygen vacancies was 0.8 eV off."}}, "run_times": {"this_property": ["Our DFT code, r²SCAN single point (32 atoms, 36 k-points): 11 s on 4 vCPUs (AMD EPYC).", "Our DFT code, HSE06 single point with band energies (32 atoms, 16 k-points, bands at 2 k-points): 62 s on 16 vCPUs (AMD EPYC).", "Our DFT code, r²SCAN single point with band energies (32 atoms, 54 k-points, bands at 4 k-points): 15 s on 4 vCPUs (AMD EPYC).", "Our DFT code, r²SCAN DFPT Γ-point phonons, permittivity and Born charges with their ground state (32 atoms, 36 k-points, further k-points of its own for the field's response): 47 s on 16 vCPUs (AMD EPYC).", "pydefect, finite-size charge corrections, 15 runs: 1 to 2 s each on 4 vCPUs (Intel Xeon), summing to 29 s.", "Its runs, timed or not, include those on the perfect crystal, and any on an element, but not those behind its hull of competing phases."]}}